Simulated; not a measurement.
{"formula": "La2Pd4CuSn3", "space_group": "P-4m2", "property": "relaxed structure and formation energy", "method": {"name": "r²SCAN", "program": "dft", "known_error": "On alloys and other crystals with few anions or none in our tests, it missed measured formation enthalpies by 0.05 eV per atom and volumes by 1.5% on average. Its competing phases and elements may have used any of our builds. Put on one zero, their energies agreed within 0.13 meV per atom in nine of ten, but about one magnetic run in fifty ended in another state."}, "notes": ["A learned potential took the relaxation's first steps, and DFT finished it. No distortion of lower symmetry was looked for, except any that an order of spins or orbitals brings, so the crystal may be unstable against one.", "The values with spin–orbit coupling rest on a further run, with no atom moved. All the others leave it out.", "The hull is built from a list of measured and predicted phases of these elements, in the same method. Most of those were relaxed by a learned potential and then loosely by DFT, which in a few left the potential's cell as it was.", "In our tests the cohesive energies of 22 transition metals missed by 0.4 eV per atom on average, and a compound carries its elements' errors in proportion.", "The states at the Fermi level are averaged over about 0.1 eV.", "A label such as Pd1 counts that element's sites, in the structure's order.", "The formation energy is relative to double hcp La, fcc Pd (ferromagnetic in r²SCAN, unlike the real metal; the moments lower that metal by about 10 meV per Pd atom), fcc Cu and grey Sn.", "Our list of phases has no other structure of this formula, so none was compared.", "r²SCAN puts grey tin, the reference for Sn, about 0.1 eV per atom too far below white tin, the metal (against the real difference in Mehl et al., arXiv:2010.07168). So a metal's formation energy can be about 0.1 eV too high for each Sn atom, as our fit to measured intermetallics also finds, with a wide scatter. That changes its energy above the hull only where elemental Sn is a competing phase."], "values": {"formation_energy_eV_per_atom": -0.755, "energy_above_hull_meV_per_atom": 36, "cohesive_energy_eV_per_atom": 4.55, "band_gap_eV": 0.0, "states_at_fermi_level_per_eV_per_atom": 0.57, "unenhanced_sommerfeld_coefficient_mJ_per_K2_per_mol_of_atoms": 1.34, "density_g_per_cm3": 8.56, "volume_Å3_per_atom": 21.79, "magnetic_order": "none", "formation_energy_with_spin_orbit_eV_per_atom": -0.752, "band_gap_with_spin_orbit_eV": 0.0, "states_at_fermi_level_with_spin_orbit_per_eV_per_atom": 0.57, "dimensions_of_bonding": 3, "is_polar": false, "nearest_neighbours_Å": {"Pd–Sn": 2.6, "Pd–Cu": 2.61, "La–Cu": 3.42}, "neighbours": {"La": "2 Cu at 3.42 Å, 6 Sn (2 at 3.42 and 4 at 3.49 Å) and 8 Pd (4 at 3.48 and 4 at 3.51 Å) [1 more Sn at 4.03 Å]", "Pd1 and Pd2": "4 Sn at 2.66 Å, 4 Pd at 3.23 Å and 4 La at 3.51 Å", "Pd3": "3 Sn (1 at 2.60 and 2 at 2.61 Å), 2 Cu at 2.61 Å and 4 La at 3.48 Å", "Cu": "4 Pd at 2.61 Å, 4 Sn at 3.23 Å and 4 La at 3.42 Å", "Sn1": "4 Pd at 2.61 Å, 4 Cu at 3.23 Å and 4 La at 3.42 Å", "Sn2": "5 Pd (1 at 2.60 and 4 at 2.66 Å) and 4 La at 3.49 Å [1 more La at 4.03 Å]"}, "lowest_mixture_of_other_formulas": [{"formula": "LaPd2Sn2", "space_group": "P4/nmm", "share_of_atoms": 0.5, "formation_energy_eV_per_atom": -0.861, "structure_is_by_analogy": true}, {"formula": "LaPd2Sn", "space_group": "Pnma", "share_of_atoms": 0.4, "formation_energy_eV_per_atom": -0.9, "structure_is_from": "Alexandria"}, {"formula": "Cu", "share_of_atoms": 0.1}], "energy_above_that_mixture_meV_per_atom": 36}, "structure": {"cell": {"a": 4.574, "c": 10.419}, "sites": [["La", "2g", 0, 0.5, 0.2562], ["Pd", "1a", 0, 0, 0], ["Pd", "1b", 0.5, 0.5, 0], ["Pd", "2g", 0, 0.5, 0.6201], ["Cu", "1c", 0.5, 0.5, 0.5], ["Sn", "1d", 0, 0, 0.5], ["Sn", "2g", 0, 0.5, 0.8695]], "relaxed_in": "r²SCAN", "before_relaxation": {"source": "a calculated one from the Alexandria database", "space_group": "P-4m2", "cell": {"a": 4.607, "c": 10.494}, "sites": [["La", "2g", 0, 0.5, 0.2584], ["Pd", "1a", 0, 0, 0], ["Pd", "1b", 0.5, 0.5, 0], ["Pd", "2g", 0, 0.5, 0.6222], ["Cu", "1c", 0.5, 0.5, 0.5], ["Sn", "1d", 0, 0, 0.5], ["Sn", "2g", 0, 0.5, 0.8706]]}}, "notes_on_the_results": {"notes": ["No lower state came from starting with parallel or opposed spins."]}, "run_times": {"relaxation_and_ground_state": ["The learned potential PET-MAD, first guess at the structure, which DFT may not use (10 atoms): 11 s on 4 vCPUs (AMD EPYC).", "r²SCAN single point, 9 runs: from 15 s (10 atoms, 144 k-points, light settings) to 66 s (20 atoms, 72 k-points, spin-polarised, light settings) on 4 vCPUs (AMD EPYC), summing to 5.1 min.", "r²SCAN single point, 2 runs (20 atoms, 72 k-points, spin-polarised, light settings): 27 to 28 s each on 16 vCPUs (AMD EPYC).", "r²SCAN relaxation (10 atoms, 192 k-points, 5 steps): 12 s on 16 vCPUs (AMD EPYC).", "r²SCAN single point with band energies (10 atoms, 196 k-points, bands at 121 k-points): 15 s on 16 vCPUs (AMD EPYC).", "r²SCAN single point with density of states (10 atoms, 147 k-points, 1,176-point k-mesh for the density of states): 14 s on 16 vCPUs (AMD EPYC).", "r²SCAN+SOC single point with density of states (10 atoms, 147 k-points, 1,176-point k-mesh for the density of states): 48 s on 16 vCPUs (AMD EPYC).", "Together these used 60 vCPU-minutes."]}}